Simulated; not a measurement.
{"formula": "MnRhTe4", "space_group": "P2/m", "property": "orbital make-up of the electronic states", "method": {"name": "r²SCAN+rVV10, with Löwdin's projections of the states", "program": "our DFT code", "known_error": "In our tests on 61 crystals, our DFT code and VASP agreed within 0.05 eV on a centre and 1 point on a share nine times in ten, but another choice of orbitals often changes a share by 10 to 60% of itself, and typically moves a centre by 0.1 eV, or by 0.3 for an early metal's d and 0.7 for a metal's p."}, "notes": ["Our DFT code projects the states on free atoms' orbitals, made orthogonal by Löwdin's method, and our own script averages over energy, so counts and shares are approximate.", "A shell's centre is the mean energy of the middle 80% of its filled states, over all its element's atoms, and its marks are the means around their 10% and 90% points. Its count includes its share of the bonds, so a formally empty shell has one too.", "Energies are from the Fermi level, and states are counted down to −12 eV, or −17 for Te 5s and Te 5p. A shell may have gaps between its marks, so its centre is a mean and needn't be a level. Weight in a distant band can pull a mark far out, and the centre too.", "Densities of states are of both spins, and are converged to about 5%, except beside narrow peaks and in dips. Those at the Fermi level are averaged over about 0.1 eV, so beside a steep edge they take in its tail.", "The rest of the states lies in shells that aren't named, such as most elements' outer s, or in no orbital, as between the atoms. Most metals' empty p shells aren't projected on, so their neighbours' counts and shares take in part of that weight.", "These states are calculated without spin–orbit coupling, which would split Te 5p.", "The remaining notes are on the crystal's structure and ground state.", "r²SCAN+rVV10 can give a metal moments that are too large, or that the real one lacks, and can choose the wrong order."], "values": {"filled_shells": {"Mn 3d": {"electrons_per_atom": 5.5, "centre_eV": -3.39, "lower_mark_eV": -4.6, "upper_mark_eV": -1.7}, "Rh 4d": {"electrons_per_atom": 8.3, "centre_eV": -2.7, "lower_mark_eV": -4.8, "upper_mark_eV": -1.1}, "Te 5s": {"electrons_per_atom": 1.9, "centre_eV": -11.46, "lower_mark_eV": -12.5, "upper_mark_eV": -7.8}, "Te 5p": {"electrons_per_atom": 4.2, "centre_eV": -3.14, "lower_mark_eV": -5.3, "upper_mark_eV": -0.8}}, "states_at_the_fermi_level_per_eV_per_atom": 0.35, "mean_states_per_eV_per_atom_in_ranges_from_the_fermi_level": {"−1.5 to 0 eV": 0.66, "−0.3 to 0 eV": 0.42, "0 to 0.3 eV": 0.3, "0 to 1.5 eV": 0.53}, "shares_at_the_fermi_level_percent": {"Te 5p": 74, "Rh 4d": 13, "Mn 3d": 7, "Te 5s": 2, "the rest": 4}, "states_at_the_fermi_level_per_eV_per_atom_of_its_element": {"Mn 3d": 0.16, "Rh 4d": 0.28, "Te 5s": 0.009, "Te 5p": 0.39}}, "structure": {"cell": {"a": 5.564, "b": 3.953, "c": 6.868, "beta": 90.03}, "sites": [["Mn", "1a", 0, 0, 0], ["Rh", "1f", 0, 0.5, 0.5], ["Te", "2m", 0.2507, 0, 0.3402], ["Te", "2n", 0.2531, 0.5, 0.8263]], "relaxed_in": "r²SCAN+rVV10", "starting_structure": "a calculated one from the Alexandria database"}, "ground_state": {"method": "r²SCAN+rVV10", "program": "our DFT code", "energy_above_hull_meV_per_atom": 32, "magnetic_order": "antiferromagnetic"}, "notes_on_the_results": {"notes": ["Within 1.5 eV of the Fermi level the density of states, per eV and atom and averaged over about 0.1 eV, is highest (1.00) at the lower end of that range. Within 1.5 eV of the Fermi level it is lowest (0.23) at +0.30 eV."]}, "run_times": {"this_property": ["Our DFT code, r²SCAN+rVV10 single point with density of states (12 atoms, 180 k-points, 1,020-point k-mesh for the density of states, spin-polarised): 73 s on 16 vCPUs (AMD EPYC)."]}}